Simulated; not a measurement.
{"formula": "SrCu2O3", "space_group": "Cmmm", "property": "orbital make-up of the electronic states", "method": {"name": "r²SCAN, with Löwdin's projections of the states", "program": "our DFT code", "known_error": "In our tests on 61 crystals, our DFT code and VASP agreed within 0.05 eV on a centre and 1 point on a share nine times in ten, but another choice of orbitals often changes a share by 10 to 60% of itself, and typically moves a centre by 0.1 eV, or by 0.3 for an early metal's d and 0.7 for a metal's p."}, "notes": ["Our DFT code projects the states on free atoms' orbitals, made orthogonal by Löwdin's method, and our own script averages over energy, so counts and shares are approximate.", "A shell's centre is the mean energy of the middle 80% of its filled states, over all its element's atoms, and its marks are the means around their 10% and 90% points. Its count includes its share of the bonds, so a formally empty shell has one too.", "What a shell has below the lowest energy that is counted, as in the 2s bands of N, O and F, is left out, so its count can be short.", "Energies are from the valence-band top, and states are counted down to −12 eV. A shell may have gaps between its marks, so its centre is a mean and needn't be a level. Weight in a distant band can pull a mark far out, and the centre too.", "The shares of the highest filled and the lowest empty state are means over any states that are degenerate with them. Those within 0.3 eV can differ, since a flatter band nearby can outweigh that state.", "The rest of the states lies in shells that aren't named, such as most elements' outer s, or in no orbital, as between the atoms. Most metals' empty p shells aren't projected on, so their neighbours' counts and shares take in part of that weight.", "The empty d shell of Sr is projected on for the shares, and not for the counts.", "The d shell of Sr is wide enough to take in part of the neighbours' states, so its weight in the filled states can be too high.", "The remaining notes are on the crystal's structure and ground state.", "The measured crystal that matches it was made under high pressure, and may be only metastable at normal pressure.", "r²SCAN can choose the wrong magnetic order, or give one to a crystal that really has none."], "caution": "The crystal's structure or ground state is in some doubt; see the notes after the results.", "structure": {"cell": {"a": 3.919, "b": 11.526, "c": 3.504}, "sites": [["Sr", "2a", 0, 0, 0], ["Cu", "4j", 0, 0.3347, 0.5], ["O", "2c", 0.5, 0, 0.5], ["O", "4j", 0, 0.1704, 0.5]], "relaxed_in": "r²SCAN", "starting_structure": "a measured one from the Crystallography Open Database"}, "values": {"filled_shells": {"Cu 3d": {"electrons_per_atom": 9.2, "centre_eV": -2.67, "lower_mark_eV": -5.0, "upper_mark_eV": -1.1}, "O 2p": {"electrons_per_atom": 5.2, "centre_eV": -3.33, "lower_mark_eV": -5.8, "upper_mark_eV": -0.9}}, "shares_within_0.3_eV_of_the_valence_band_top_percent": {"O 2p": 55, "Cu 3d": 38, "Sr 4d": 1, "the rest": 6}, "shares_within_0.3_eV_of_the_conduction_band_bottom_percent": {"Cu 3d": 57, "O 2p": 32, "Sr 4d": 1, "the rest": 9}, "shares_of_the_highest_filled_state_percent": {"O 2p": 59, "Cu 3d": 37, "the rest": 4}, "shares_of_the_lowest_empty_state_percent": {"Cu 3d": 56, "O 2p": 30, "Sr 4d": 3, "the rest": 11}}, "ground_state": {"method": "r²SCAN", "program": "our DFT code", "energy_above_hull_meV_per_atom": 8, "magnetic_order": "antiferromagnetic"}, "notes_on_the_results": {"notes": ["The remaining notes are on the crystal's structure and ground state.", "Without a U, the gap in r²SCAN of a compound with moments on an open d shell can be several times too narrow."]}, "run_times": {"this_property": ["Our DFT code, r²SCAN single point with density of states, 2 runs (12 atoms, 5×5×5 k-mesh, 1,210-point k-mesh for the density of states, spin-polarised): 30 to 37 s each on 16 vCPUs.", "Of these, the runs added for the analysis of the shells used 9.9 vCPU-minutes.", "Of these, the runs added for the analysis of the band edges used 8.0 vCPU-minutes."]}}